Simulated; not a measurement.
{"formula": "InSiS3", "space_group": "C2/m", "property": "point defect", "of": {"defect": "S vacancy", "site": ["S", "4i", 0.4303, 0, 0.7359]}, "method": {"name": "r²SCAN+rVV10 supercell at one k-point, searched from several starting structures in PBEsol, corrected for its size, and set against HSE06's band edges", "program": "VASP 6.6.1, with our DFT code for the band edges and the permittivity, and pydefect 0.10.1 for the correction", "known_error": "Seven anion vacancies' levels were 0.6 eV from measured ones on average; formation energies were 0.5 eV off for Schottky and Frenkel pairs, nearly all in halides, and a like calculation of neutral oxygen vacancies was 0.8 eV off."}, "notes": ["Only the nearest neighbours are listed, so longer bonds may be left out.", "The remaining notes are on the crystal's structure and ground state.", "The gap in r²SCAN+rVV10 is typically 20 to 30% too narrow, by our tests."], "caution": "Some of these results are doubtful; see the notes after them.", "structure": {"cell": {"a": 11.987, "b": 3.532, "c": 10.344, "beta": 91.49}, "sites": [["In", "4i", 0.0937, 0, 0.082], ["Si", "4i", 0.3942, 0, 0.2956], ["S", "4i", 0.1464, 0, 0.5897], ["S", "4i", 0.3091, 0, 0.1141], ["S", "4i", 0.4303, 0, 0.7359]], "relaxed_in": "r²SCAN+rVV10", "starting_structure": "a calculated one from the Alexandria database"}, "values": {"host_band_gap_eV": 2.29, "stable_charges": [0, -1, -2], "further_charges_may_be_stable": true, "transition_levels": [{"charges": "0/-1", "above_valence_band_eV": 1.59, "below_conduction_band_eV": 0.7}, {"charges": "-1/-2", "above_valence_band_eV": 1.92, "below_conduction_band_eV": 0.37}], "formation_energy_with_fermi_level_at_valence_band_top_eV": {"0": 1.03, "-1": 2.62, "-2": 4.54}, "formation_energy_with_fermi_level_in_mid_gap_eV": 1.03, "growth_for_these_energies": {"favours_the_defect": "most", "chemical_potentials_from_elements_at_0_K_eV": {"S": -1.13}, "in_equilibrium_with": ["the phases into which the crystal would decompose, in its place", "elemental Si", "solid SiS₂ from the Materials Project"]}, "opposite_growth": {"chemical_potentials_from_elements_at_0_K_eV": {"S": -1.04}, "in_equilibrium_with": ["the phases into which the crystal would decompose, in its place", "solid InS from the Materials Project", "solid In₂S₃ from the Materials Project"], "adds_to_formation_energy_eV": 0.09}, "unpaired_electrons": {"0": 0, "-1": 1, "-2": 0}}, "ground_state": {"method": "r²SCAN+rVV10", "program": "our DFT code", "energy_above_hull_meV_per_atom": 61, "magnetic_order": "none"}, "notes_on_the_results": {"notes": ["Charges from +2 to −2 were calculated, in a supercell of 50 atoms whose images lie 10.3 Å apart. There, at one mean-value k-point, away from Γ, VASP relaxed eleven defect structures with PBEsol, and then, with r²SCAN+rVV10, the best at each charge that the defect held. A relaxation stops, often at its first step in the second functional, once it is predicted to gain under 4 meV more in the first or 8 meV in the second, and that gain is counted. One that runs out of steps may have up to 50 meV left. The size correction (after Kumagai and Oba) uses a static permittivity of 7.3 to 14.6 by axis. Of three sites it is on the one that is lowest at a charge of 0, by 0.04 and 1.06 eV in PBEsol. Its other charges were started only there, and on another site its levels may differ.", "Aligned by the mean electrostatic potential, HSE06's valence-band top lies 0.25 eV below r²SCAN+rVV10's, and its conduction-band bottom 0.20 eV above r²SCAN+rVV10's, whose gap is 1.84 eV with the supercell's settings. Unless it is said below, a deep level stays put while those edges move, so its depth changes by that edge's shift.", "At a charge of 0, one In atom nearby moves 1.0 Å towards the site, and then has 2 S at 2.57 to 2.64 Å, 1 Si at 2.78 Å and 1 In at 2.89 Å. At a charge of −1, with one unpaired electron and 53% of the atoms' spin on one Si, three In and one S, one In atom nearby moves 1.2 Å towards the site, and then has 2 S at 2.60 to 2.74 Å, 1 Si at 2.79 Å and 2 In at 2.93 Å. At a charge of +2, its nearest Si (at first 2.14 Å away) moves about 0.7 Å outwards, and its 2 nearest In (at first 2.60 Å away) move about 0.4 Å outwards. At a charge of −2, its nearest Si (at first 2.14 Å away) moves about 0.15 Å inwards, and its 2 nearest In (at first 2.60 Å away) move about 0.5 Å inwards.", "These energies put the crystal 60 meV per atom above its competing phases of other formulas, so it is taken as level with them, which narrows the chemical potentials' range or fixes them.", "The following capture's numbers are only for information, and aren't settled, since the energy of one of its two charges isn't. At a charge of +2 the defect can capture an electron from the conduction-band bottom, which frees 1.55 eV. The atoms then move, by 18.1 amu^½ Å in mass-weighted distance, and give 0.66 eV to phonons, so the emission peaks at 0.89 eV. Of that relaxation, 0.08 eV is the correction for the cell's size, mostly for the ions' polarisation beyond it. The motion and its forces are only those within the cell. By the forces that set off that motion, the phonons' mean energy is 15 meV, and so the Huang–Rhys factor is 44. That makes the band 0.24 eV wide at half its height in the cold, and 0.44 eV at 300 K. The two states' parabolas cross 0.30 eV up, which is the classical barrier to capture without light. Any error in HSE06's gap passes into these energies. This capture is at the level (+2/+1), 0.73 eV above the valence-band top and 1.55 eV below the conduction-band bottom. That isn't among the levels above, since the state at a charge of +1 misses being stable by 0.20 eV where it comes nearest. In that state, with one unpaired electron and 36% of the atoms' spin on two In, one In atom nearby moves 1.0 Å towards the site, and then has 2 S at 2.57 Å and 1 Si at 2.83 Å.", "At a charge of +2, but for the move of the valence-band top to HSE06's, holes are bound hardly more deeply than in the perfect crystal, if at all, and may lie on the host. So that charge isn't counted. Whether a charge more positive than 0 is stable isn't known, since that turns on an energy that this method can't give.", "These numbers aren't settled, and are only for information. With the Fermi level at the valence-band top, the formation energy came out at −0.04 eV at a charge of +2 and 0.70 eV at +1. Counted from the valence-band top, the runs put the level (+2/0) at 0.54 eV.", "With the Fermi level less than 0.02 eV below the conduction-band bottom its energy is below zero, so it would form until it had pushed the Fermi level back. No growth is in equilibrium with so unstable a crystal. Its own atoms' chemical potentials are on average 0.06 eV higher than those that are used, and one element's may be many times that, which would shift the formation energies, but not the levels.", "The remaining notes are on the crystal's structure and ground state.", "The crystal lies 61 meV per atom above another structure of this formula, one built by analogy with a form of InSiTe₃, in space group P-31m."]}, "run_times": {"this_property": ["Our DFT code, r²SCAN single point, 2 runs (10 atoms): 8 s (60 k-points) and 14 s (192 k-points) on 4 vCPUs (AMD EPYC).", "Our DFT code, r²SCAN single point with band energies (10 atoms, 60 k-points, bands at 105 k-points): 8 s on 16 vCPUs (AMD EPYC).", "Our DFT code, r²SCAN single point with band energies, 2 runs (10 atoms, 60 k-points): 9 s (bands at 44 k-points) and 11 s (bands at 33 k-points) on 4 vCPUs (AMD EPYC).", "Our DFT code, HSE06 single point with band energies (10 atoms, 60 k-points, bands at 6 k-points): 86 s on 16 vCPUs (AMD EPYC).", "Our DFT code, r²SCAN single point with band energies (10 atoms, 96 k-points, bands at 4 k-points): 14 s on 4 vCPUs (Intel Xeon).", "Our DFT code, r²SCAN DFPT Γ-point phonons, permittivity and Born charges with their ground state (10 atoms, 80 k-points, further k-points of its own for the field's response): 22 s on 16 vCPUs (AMD EPYC).", "pydefect, finite-size charge corrections, 14 runs: 2 s each on 4 vCPUs, summing to 28 s.", "Its runs, timed or not, include those on the perfect crystal, and any on an element, but not those behind its hull of competing phases."]}}